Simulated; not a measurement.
{"formula": "NaSr2IrO6", "space_group": "P2_1/c", "property": "magnetic ordering temperature, exchange couplings and magnons", "method": {"name": "r²SCAN fit to collinear orders' energies, with a classical Monte Carlo", "program": "The DFT code and UppASD 6.0.2", "known_error": "On insulators in our tests, it came within a quarter of the measured ordering temperature for 8 of 17, and was mostly too high."}, "notes": ["The couplings are from the energies of collinear orders, with the relaxed crystal held. 17 runs were made, in cells of up to 40 atoms. The k-meshes have 36 to 72 points.", "The magnons are from linear spin-wave theory without anisotropy.", "The Curie–Weiss temperature is much rougher than an ordering temperature, and can have the wrong sign where couplings compete.", "A coupling's neighbours are the number of such pairs that an atom of its first site has, on average.", "With the same couplings, quantum spins S would have mean-field and Curie–Weiss temperatures (S + 1)/S times as large as these classical ones.", "The values leave out spin–orbit coupling.", "The remaining notes are on the crystal's structure and ground state.", "The magnetic orders were compared without spin–orbit coupling, which is strong on Ir, and can change which is lowest.", "r²SCAN can choose the wrong magnetic order, or give one to a crystal that really has none."], "caution": "Some of these results are doubtful; see the notes after them.", "values": {"neel_temperature_K": 72, "mean_field_temperature_K": 101, "curie_weiss_temperature_K": 73, "model_keeps_the_order": true, "magnon_bandwidth_meV": 40, "fastest_magnon_speed_km_per_s": 6.5, "slowest_magnon_speed_km_per_s": 2.5, "mean_spins_with_what_they_induce_μB": {"Ir": 2.0}, "chief_couplings": [{"pair": "Ir–Ir", "distance_Å": 5.69, "neighbours": 2, "spins": "opposed", "J_meV": -1.83}, {"pair": "Ir–Ir", "distance_Å": 5.74, "neighbours": 4, "spins": "parallel", "J_meV": 4.52}, {"pair": "Ir–Ir", "distance_Å": 5.86, "neighbours": 2, "spins": "parallel", "J_meV": 2.21}]}, "structure": {"cell": {"a": 5.693, "b": 5.858, "c": 9.844, "beta": 125.16}, "sites": [["Na", "2a", 0, 0, 0], ["Sr", "4e", 0.2361, 0.0534, 0.7479], ["Ir", "2d", 0.5, 0, 0.5], ["O", "4e", 0.1883, 0.184, 0.4596], ["O", "4e", 0.2792, 0.7331, 0.4564], ["O", "4e", 0.3508, 0.0223, 0.2725]], "relaxed_in": "r²SCAN", "starting_structure": "a calculated one from the Alexandria database"}, "ground_state": {"method": "r²SCAN", "program": "dft", "energy_above_hull_meV_per_atom": 0, "magnetic_order": "antiferromagnetic"}, "notes_on_the_results": {"notes": ["They are fitted to E = −Σ J e·e over pairs of unit vectors, so a positive J favours parallel spins. There are 6 couplings, out to 8.2 Å, which take in those of longer bonds. Of the couplings, 3 are too small to tell from none, and taken as none. The fit has no separate term for one bond within that reach, at 8.17 Å, so its coupling is either missing or taken in by others. The fit misses the energies by 1.4 meV per spin, where those energies span 23 meV per spin. So large a misfit could hide weak couplings that matter, so the results are rough.", "All of one atom's couplings add up to: Ir +26.2 meV. In such a sum each counts as positive where it favours this order. In the model, parallel spins lie 3.7 meV per spin above this order, with the structure held.", "In the model this order is stable against every small turn, so no spiral, canting or other order lies lower.", "The remaining notes are on the crystal's structure and ground state.", "The ground state's band edges weren't searched for again with spin–orbit coupling, so its gap with that may be too wide.", "Without a U, the gap in r²SCAN of a compound with moments on an open d shell can be several times too narrow."]}, "run_times": {"this_property": ["r²SCAN single point, 17 runs (spin-polarised): from 14 s (20 atoms, 72 k-points) to 44 s (40 atoms, 36 k-points) on 16 vCPUs (Intel Xeon), summing to 8.9 min.", "UppASD, classical Heisenberg Monte Carlo temperature scan with the model's ground state and spin waves (4 spins and 16 couplings per cell, supercells of some thousands of spins): 13 s on 16 vCPUs (Intel Xeon).", "Together these used 2.4 vCPU-hours."]}}